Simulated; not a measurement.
{"property": "adsorption energy", "adsorbate": "SiMe3Cl", "adsorbate_name": "chlorotrimethylsilane", "adsorbate_formula": "C3H9ClSi", "surface": "bare monoclinic ZrO₂(001)", "series": ["Adsorption of SiMe3Cl on monoclinic ZrO₂(001), changing how the surface is ended"], "definition": "The energy of the slab with one adsorbate, less those of the relaxed clean slab and the free adsorbate, so that a negative one means binding. It has no zero-point, thermal or spin–orbit term.", "method": "Plane-wave PAW DFT, with a dipole correction and Gaussian smearing of 0.01 eV, extrapolated to none. r²SCAN+rVV10 relaxed the slabs at a cutoff of 570 eV with the Γ point. rev-vdW-DF2, RPBE-D3, HSE06-D3 and ωB97M-V are self-consistent single points on those structures, at 510 eV (570 for ωB97M-V). D3 is the dftd3 library's, with zero damping for RPBE and Becke–Johnson damping for HSE06. The free adsorbate is in a box, at Γ, relaxed from a conformer that the learned potential OrbMol chose. The DFT code's cutoffs are the middle of a smooth edge, and its single points have its search for lower electronic states. The slab's runs have no spin, and that with the adsorbate was tested for a magnetic state.", "slab": "The slab was cut from the bulk crystal, with 4 trilayers, of which the lowest is held. Its back is bare and relaxed. Its cell has 64 O and 32 Zr, and one adsorbate on one side, which is 0.93 per nm².", "search": "The learned potential PET-MAD with D3 and another learned potential proposed poses from 240 starts and 48 further moves. DFT took a few steps in 12 trials, and went on to relax 5. The search was for the whole molecule, and didn't look for its reactions, whose products may lie much lower. Starts were put in contact, so a barrier may lie between the gas and a structure here.", "known_errors": "Against 25 measured energies of small molecules on bare MgO, TiO₂ and ZnO, r²SCAN+rVV10 passed our check. It missed them by 0.12 eV on average (20% of their mean), always binding too strongly, and changes between like cases by 0.08 eV (23%). The other methods' errors in the energies were 9% in rev-vdW-DF2, 17% in RPBE-D3, 24% in HSE06-D3 and 19% in ωB97M-V. None of those adsorbates had Cl or Si, so this case counts as unchecked. In 76 adsorptions of molecules on silicon and, less often, its oxide and nitride, mostly weak ones, the mean differences from our values corrected to CCSD(T) were 8% (0.05 eV) for r²SCAN+rVV10, 10% for rev-vdW-DF2, 12% for ωB97M-V, 15% for RPBE-D3 and 17% for HSE06-D3. In 70 random cases, two searches that were at least as thorough as this one differed by over 0.05 eV in five (by up to 1.2 eV, or about 50%), and in a sixth only one of them found a minimum with the molecule whole. So a lower structure is missed in a few per cent or more. In 25 cases, 1.3 to 2 times the area moved the energy by 0.02 eV on average (1%), and 0.19 at most. In 27 cases on nine crystalline faces, a slab half as thick again moved it by 0.01 eV on average (1%) and 0.08 at most, but on rutile TiO₂(110) the thickness moved it by up to 0.3 eV (12%).", "notes": ["The energies here count from a higher, metastable form."], "adsorption_energy_eV": {"r²SCAN+rVV10": -1.3, "rev-vdW-DF2": -1.1, "RPBE-D3": -0.94, "HSE06-D3": -1.57, "ωB97M-V": -1.4}, "agreement": "The 5 functionals agree on the sign. They span 0.63 eV, or 48% of r²SCAN+rVV10's value.", "lower_product_from_another_start": {"about": "So in r²SCAN+rVV10 the whole adsorbate is at best metastable. The barrier to this wasn't calculated and may be high, and other products may lie lower.", "binding": "It is split into C3H9Si (bonded to the surface's O) and Cl (bonded to the surface's Zr). Within the adsorbate 1 Si–Cl bond opened. Within the slab 1 Zr–O bond opened and 1 Zr–O bond formed.", "energy_from_the_same_zero_eV": {"r²SCAN+rVV10": -2.99, "rev-vdW-DF2": -2.56, "RPBE-D3": -2.28, "HSE06-D3": -3.27, "ωB97M-V": -3.17}}, "in_r²SCAN+rVV10": {"geometry": {"about": "A bond here is a distance within 0.4 Å of the sum of two covalent radii, or 0.3 Å with H.", "binding": "Its Cl is bonded to 1 Zr of the surface. Within the slab 1 Zr–O bond opened and 1 Zr–O bond formed.", "bonds_to_the_surface": {"adsorbate Cl (which had bonds to 1 Si) to surface Zr (which had bonds to 5 O)": {"ang": [2.68], "bond_index_ICOBI": [0.36]}}, "height_of_its_lowest_Cl_over_the_outermost_O_ang": 1.16, "its_most_changed_bonds_free_and_adsorbed_ang": {"Si–Cl": [[2.081, 2.178]], "Si–C": [[1.859, 1.841], [1.859, 1.846], [1.859, 1.851]]}, "largest_move_in_the_slab_but_for_H_ang": {"O": 1.92}, "shortest_distance_to_its_periodic_images_ang": 6.1}, "parts_of_the_energy_eV": {"straining_the_slab": 0.23, "straining_the_adsorbate": 0.12, "between_its_periodic_images_without_the_slab": 0.0, "joining_the_two_in_those_shapes": -1.65}, "rVV10's_term_within_the_whole_eV": -0.4, "bader_charges_e": {"net_on_the_adsorbate's_atoms": 0.05, "at_its_closest_bonds_before_and_after": {"adsorbate Cl (which had bonds to 1 Si)": [-0.81, -0.78], "surface Zr (which had bonds to 5 O)": [2.61, 2.55]}}, "dipole_of_the_free_adsorbate_debye": 2.26, "shift_of_the_vacuum_level_on_adsorption_eV": -1.18, "structure": {"about": "In Å, from the slab's nearest atom, with z along the outward normal.", "cell_ang": [[10.255, 0.0, 0.0], [0.0, 10.464, 0.0], [0.0, 0.0, 31.0]], "adsorbate": ["Si -2.92 -1.87 2.80", "C -4.39 -1.88 3.93", "H -5.23 -1.35 3.46", "H -4.71 -2.89 4.17", "H -4.14 -1.36 4.86", "C -2.45 -0.20 2.19", "H -3.27 0.31 1.68", "H -2.15 0.43 3.03", "H -1.58 -0.27 1.52", "C -1.49 -2.90 3.35", "H -0.78 -2.99 2.53", "H -0.99 -2.43 4.20", "H -1.80 -3.90 3.65", "Cl -3.64 -2.98 1.07"], "nearest_atoms_of_the_slab": ["O 0.00 0.00 0.00", "O -0.45 -2.82 -0.01", "O -5.33 -0.07 0.08", "Zr -4.22 -1.27 -0.91", "Zr -1.23 1.12 -1.08", "O -2.45 2.46 -0.23", "O -5.20 -5.51 -0.02", "O -4.73 -2.97 -1.94", "O -2.71 -0.22 -1.57", "O -2.58 -5.30 -1.50", "Zr -6.31 -4.16 -1.13", "Zr 1.00 -1.63 -0.81"]}}, "orbital_levels_from_the_vacuum_eV": {"about": "A thin slab's edges differ from a thick crystal's, and may be those of either face. An empty level within 1.2 eV of the vacuum is left out.", "r²SCAN+rVV10": {"clean_slab_over_the_whole_zone": {"highest_filled": -7.34, "lowest_empty": -3.36}, "free_adsorbate": {"highest_filled": -7.3}, "with_the_adsorbate_on_the_mesh": {"highest_filled": -6.15, "lowest_empty": -2.18, "shares_of_those_on_the_adsorbate": [0.02, 0.0]}}, "HSE06": {"clean_slab_over_the_whole_zone": {"highest_filled": -8.05, "lowest_empty": -2.99}, "free_adsorbate": {"highest_filled": -7.95}, "with_the_adsorbate_on_the_mesh": {"highest_filled": -6.87, "lowest_empty": -1.82, "shares_of_those_on_the_adsorbate": [0.02, 0.0]}}}, "runs_below": "They are those on the slab with its adsorbate, and any that ran out of memory. The references' had like inputs, and are left out with their warnings. The first steps were stopped after six on purpose, which the DFT code can call a failure.", "run_times": ["relaxations with a learned potential, and not DFT (110 atoms): 15 s on one shared H100.", "search for poses with the learned potential PET-MAD-S 1.6.0 and D3 (110 atoms): 1,223 s on 16 vCPUs (Intel Xeon).", "r²SCAN+rVV10 first steps from several poses in the DFT code, 4 runs (110 atoms): 126 to 461 s each on 8 vCPUs (AMD EPYC, Intel Xeon).", "r²SCAN+rVV10 relaxation, 5 runs (110 atoms): 133 to 387 s each on 8 vCPUs (AMD EPYC, Intel Xeon).", "r²SCAN+rVV10 single point, 3 runs (110 atoms): 225 to 346 s each on 8 vCPUs (AMD EPYC, Intel Xeon).", "rev-vdW-DF2 and RPBE single points, 2 runs (110 atoms): 33 to 77 s each on 8 vCPUs (AMD EPYC, Intel Xeon).", "HSE06 single point, 2 runs (110 atoms): 605 to 794 s each on 8 vCPUs (Intel Xeon).", "run in the DFT code that needed more memory, 2 runs: 618 to 809 s each on 8 vCPUs (AMD EPYC).", "ωB97M-V single point, 2 runs (110 atoms): 927 to 1,650 s each on 16 vCPUs (AMD EPYC, Intel Xeon)."]}